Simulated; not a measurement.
{"formula": "BeAsBr", "space_group": "Cmcm", "property": "Bader charges", "method": {"name": "r²SCAN+rVV10, with Bader's analysis of the density", "program": "our DFT code", "known_error": "In our tests on over 100 crystals, our DFT code's and VASP's mean charges of an element differed by 0.01 e in the median, and by about 0.3 e at most, in perchlorates, where our DFT code's match a calculation with all the electrons."}, "notes": ["A Bader charge is not an oxidation state: in a salt it's usually smaller, and in an alloy it also counts how the atoms share the space.", "Our own script averages the atoms' charges, and gives any maximum of the density on a bond between two like atoms of a non-metal or metalloid to those atoms.", "The remaining notes are on the crystal's structure and ground state.", "The gap in r²SCAN+rVV10 is typically 20 to 30% too narrow, by our tests."], "values": {"mean_charges_e": {"Be": 1.63, "As": -0.81, "Br": -0.82}, "mean_basin_volumes_Å3": {"Be": 2.4, "As": 27.3, "Br": 35.7}}, "structure": {"cell": {"a": 3.902, "b": 18.799, "c": 3.565}, "sites": [["Be", "4c", 0, 0.1026, 0.25], ["As", "4c", 0, 0.5432, 0.25], ["Br", "4c", 0, 0.8265, 0.25]], "relaxed_in": "r²SCAN+rVV10", "starting_structure": "a calculated one from the Open Quantum Materials Database"}, "ground_state": {"method": "r²SCAN+rVV10", "program": "our DFT code", "energy_above_hull_meV_per_atom": 26, "magnetic_order": "none"}, "notes_on_the_results": {"notes": ["The remaining notes are on the crystal's structure and ground state.", "The crystal's relaxation began in space group P-1 with 6 atoms in the primitive cell, and ended within 0.03 Å of the higher symmetry of space group Cmcm."]}, "run_times": {"this_property": ["Our DFT code, r²SCAN+rVV10 single point with Bader charges (6 atoms, 320 k-points): 30 s on 4 vCPUs (Intel Xeon)."]}}